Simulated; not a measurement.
{"formula": "Y3InO6", "space_group": "Cmc2_1", "property": "Seebeck coefficient against doping and temperature", "of": {"carriers": "holes"}, "method": {"name": "Boltzmann equation at a constant relaxation time, on HSE06's bands with spin–orbit coupling, as our own script fitted them to its levels and r²SCAN's", "program": "The DFT code and BoltzTraP2 26.3.1", "known_error": "In our only tests with gaps over 1 eV in r²SCAN, on three oxides and TiCoSb, whose gaps reach 2.2 eV, it fell short of all 14 measured coefficients, typically by a third."}, "notes": ["BoltzTraP2 interpolated the bands from 145 k-points that symmetry leaves distinct, and misses further points near the edges by about 2 meV.", "Each mass is that of one parabolic band with as many holes and the same conductivity or Seebeck coefficient.", "The values without an axis are for grains of all orientations side by side.", "While one sign of carrier conducts, the coefficient depends on how the relaxation time changes with energy, and not on its length. The second set of values has scattering in proportion to the density of states, which in doped crystals missed measurements by more, nearly always falling short, and sometimes had the wrong sign.", "Doping only moves the Fermi level in the static crystal's bands, which is crude at 10²¹ per cm³. Phonon drag and polarons are left out, and whether the crystal can be so doped or so heated isn't calculated.", "The remaining notes are on the crystal's structure and ground state.", "The gap in r²SCAN is typically 20 to 30% too narrow, by our tests."], "caution": "Some of these results are doubtful; see the notes after them.", "values": {"net_doping_per_cm3": [1e+18, 1e+19, 1e+20, 1e+21], "seebeck_coefficient_microvolt_per_K": {"300 K": [709, 510, 313, 127], "600 K": [781, 583, 384, 190], "900 K": [827, 629, 430, 235]}, "seebeck_coefficient_with_scattering_by_density_of_states_microvolt_per_K": {"300 K": [662, 464, 269, 89], "600 K": [738, 540, 342, 147], "900 K": [785, 586, 388, 192]}, "seebeck_coefficient_by_axis_microvolt_per_K": {"a": {"300 K": [795, 596, 397, 191], "600 K": [827, 628, 429, 226], "900 K": [850, 651, 453, 252]}, "b": {"300 K": [716, 518, 322, 151], "600 K": [827, 629, 432, 242], "900 K": [872, 674, 476, 279]}, "c": {"300 K": [692, 493, 296, 103], "600 K": [753, 555, 357, 160], "900 K": [801, 603, 405, 210]}}, "conductivity_over_relaxation_time_1e18_per_ohm_m_s": {"300 K": [0.0098, 0.098, 0.96, 8.4], "600 K": [0.0068, 0.068, 0.67, 6.0], "900 K": [0.0049, 0.049, 0.48, 4.5]}, "conductivity_over_relaxation_time_by_axis_1e18_per_ohm_m_s": {"a": {"300 K": [0.0041, 0.041, 0.42, 5.4], "600 K": [0.0049, 0.049, 0.49, 5.0], "900 K": [0.0041, 0.041, 0.41, 4.0]}, "b": {"300 K": [0.0032, 0.032, 0.31, 2.8], "600 K": [0.0027, 0.027, 0.27, 2.7], "900 K": [0.0025, 0.025, 0.25, 2.4]}, "c": {"300 K": [0.022, 0.22, 2.2, 17], "600 K": [0.013, 0.13, 1.2, 10], "900 K": [0.0081, 0.08, 0.79, 7.0]}}, "fermi_level_below_the_valence_band_top_eV": {"300 K": [-0.15, -0.09, -0.03, 0.04], "600 K": [-0.37, -0.25, -0.13, 0.0], "900 K": [-0.6, -0.43, -0.25, -0.06]}, "conductivity_mass_in_electron_masses": {"300 K": [2.9, 2.9, 2.9, 3.3], "600 K": [4.2, 4.2, 4.2, 4.7], "900 K": [5.8, 5.8, 5.8, 6.3]}, "seebeck_mass_in_electron_masses": {"300 K": [5.3, 5.3, 5.3, 4.8], "600 K": [4.6, 4.6, 4.6, 4.4], "900 K": [4.4, 4.4, 4.4, 4.3]}, "highest_power_factor_over_relaxation_time_1e10_W_per_m_K2_s": {"300 K": 15, "600 K": 22, "900 K": 25}, "doping_at_that_power_factor_per_cm3": {"300 K": 6e+20, "600 K": 1e+21, "900 K": 1e+21}, "seebeck_coefficient_at_that_power_factor_microvolt_per_K": {"300 K": 171, "600 K": 190, "900 K": 235}, "gap_of_these_bands_eV": 4.03}, "structure": {"cell": {"a": 8.9, "b": 11.124, "c": 5.56}, "sites": [["Y", "4a", 0, 0.1009, 0], ["Y", "8b", 0.1969, 0.3927, 0.0539], ["In", "4a", 0, 0.3209, 0.5692], ["O", "4a", 0, 0.2806, 0.2146], ["O", "4a", 0, 0.4756, 0.7862], ["O", "8b", 0.1608, 0.0187, 0.2756], ["O", "8b", 0.1637, 0.2349, 0.7743]], "relaxed_in": "r²SCAN", "starting_structure": "a calculated one from the Alexandria database"}, "ground_state": {"method": "r²SCAN", "program": "dft", "energy_above_hull_meV_per_atom": 57, "magnetic_order": "none"}, "notes_on_the_results": {"notes": ["The bands are r²SCAN's, corrected by a fit to HSE06's own levels at 38 k-points. Near the edges the fit misses a point that is left out of it by about 3 meV, on average.", "The bands have a gap of 4.03 eV, against a gap of 3.05 eV in r²SCAN with spin–orbit coupling.", "Within 0.3 eV of their top, the valence bands have maxima at the zone-boundary point k = (0, 1, 0) (one valley), at the zone-boundary point k = (0, 1, 0) (one valley, 0.03 eV lower), at the zone-boundary point k = (0, 1, 0.5) (one valley, 0.11 eV lower), at the zone-boundary point k = (0, 1, 0) (one valley, 0.20 eV lower) and further off at other points. Here k is in the reciprocal axes of the conventional cell. Valleys with a barrier of under 15 meV between them count as one.", "The highest power factor is sought among the dopings of 10¹⁷ to 10²¹ per cm³ that give the coefficient the carriers' own sign, and leave the Fermi level within 0.5 eV of the gap. At 600 and 900 K it is still rising at one of those limits.", "The remaining notes are on the crystal's structure and ground state.", "Another structure of this formula, one built by analogy in space group R-3, lies 49 meV per atom below the crystal."]}, "run_times": {"this_property": ["r²SCAN+SOC single point with band energies, 6 runs (20 atoms, 36 k-points): from 15 s (bands at 8 k-points) to 31 s (bands at 57 k-points) on 16 vCPUs (AMD EPYC), summing to 2.4 min.", "Gaussian-process model of a hybrid's correction to the bands, 3 runs: 1 to 2 s each on 4 vCPUs (AMD EPYC), summing to 5 s.", "HSE06+SOC single point with band energies, 4 runs (20 atoms, 3×3×3 k-mesh, light settings): from 71 s (bands at 6 k-points) to 1.9 min (bands at 9 k-points) on 32 vCPUs (AMD EPYC), summing to 6.1 min.", "BoltzTraP2, band interpolation and Boltzmann transport (20 atoms, 34 bands, 145 irreducible k-points): 9 s on 4 vCPUs (AMD EPYC).", "BoltzTraP2, band interpolation and search for valleys (20 atoms, 34 bands, 145 irreducible k-points): 3 s on 4 vCPUs (AMD EPYC).", "Together these used 3.9 vCPU-hours."]}}